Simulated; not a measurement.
{"material": "amorphous Si₃₅Al₃₁B₂₀P₁₄ oxide", "nominal_atomic_percent": {"Al": 11.01, "B": 7.1, "O": 64.48, "P": 4.97, "Si": 12.43}, "how_its_cells_were_made": "The learned potential PET-MAD-S 1.6 cooled 6 melts of about 101 atoms (starting temperature 3900 to 4400 K) at 110 to 120 K/ps, with its pressure corrected to DFT's, to 45% of their starting temperature, and then to 300 K in a few ps. VASP, in r²SCAN+rVV10 without spin, then relaxed each glass's atoms and volume at 0 K. Springs kept the hot anions from pairing. So fast a quench leaves more disorder than a real glass has, and the composition may really crystallise or unmix.", "caution": "Some of these results are doubtful; see the notes after them.", "cells": 6, "density": {"method": "The volume that VASP's r²SCAN+rVV10 gave after the learned potential's quench.", "known_error": "It was 4% from the measured density (root mean square) in 45 oxide glasses and dense films.", "g_per_cm3": 2.31}, "thermal_conductivity": {"method": "Calculated by the harmonic theory of Allen and Feldman, in r²SCAN+rVV10 without spin, by our plane-wave PAW DFT code. That relaxed each cell's atoms again at its volume, to 0.003 eV/Å, and found its force constants by perturbation theory, at 500 eV and Γ. They were interpolated to 4×4×4 wavevectors, with the long-ranged forces of the Born charges. A mode's diffusivity sums its couplings to the others by the heat flux, and we gave that sum's delta function a Gaussian's standard deviation of 1.5 to 1.7 meV, which is four spacings of the lower half of the modes. The modes have Bose–Einstein statistics, and the structure is frozen at every temperature. Anharmonicity, the long free paths of sound waves, any electrons' heat and a film's interfaces are left out.", "known_error": "It usually reads low, and it failed its check on films. For about 55 bulk oxide glasses at room temperature, it gave a median 0.8 of the measured value, and 0.65 to 1.1 for eight in ten. About a quarter of those were measured as diffusivities, which we multiplied by our own heat capacities. For 19 oxide and nitride films the median was 0.8 too, but that range was 0.5 to 1.6, and it predicted the changes between one laboratory's films no better than assuming none. In–Zn and In–Ga–Zn oxides read 0.45 to 0.75, and no oxide of Hf or Zr could be checked. Other temperatures are nearly unchecked, and the cold values can be much lower still, as Si₃N₄'s was at 100 K.", "numerical_tests": "In tests on three to fourteen oxide cells each, other k-points, a higher cutoff or HSE06 moved the value at 300 K by under 2%. Twice the atoms moved Al₂O₃'s by 2%, and SiO₂'s by −1 ± 8%. VASP's force constants, with our own sum, agreed within 3% in two cells.", "at_300_k_w_per_m_k": 0.795, "its_standard_error_over_the_cells": 0.03, "by_cell_at_300_k_w_per_m_k": {"1": 0.891, "2": 0.875, "3": 0.778, "4": 0.823, "5": 0.679, "6": 0.726}, "thermal_diffusivity_at_300_k_mm2_per_s": 0.447, "by_temperature_w_per_m_k": {"100 K": 0.399, "150 K": 0.55, "200 K": 0.658, "250 K": 0.736, "300 K": 0.795, "400 K": 0.877, "500 K": 0.928, "600 K": 0.962}}, "minimum_thermal_conductivity": {"method": "Cahill and Pohl's formula, for comparison, with the speeds of sound from Voigt's averages of VASP's r²SCAN+rVV10 elastic constants. For those a learned potential proposed how the ions follow a strain.", "known_error": "For about 75 oxides and nitrides, the value at 300 K was a median 1.0 times the measured one, and 0.7 to 1.6 for eight in ten. Such cells' Young's moduli average about a fifth under the measured ones, so the speeds are probably a tenth low.", "longitudinal_and_transverse_speeds_km_per_s": [5.62, 3.27], "at_300_k_w_per_m_k": 1.0, "at_high_temperature_w_per_m_k": 1.2}, "thermodynamics": {"method": "Our harmonic sums over the same r²SCAN+rVV10 modes of our DFT code, at constant volume.", "known_error": "They weren't checked against measurements. They leave out anharmonicity, expansion, the glass transition and the configurational entropy.", "heat_capacity_j_per_g_k": {"100 K": 0.276, "150 K": 0.431, "200 K": 0.563, "250 K": 0.675, "300 K": 0.77, "400 K": 0.914, "500 K": 1.01, "600 K": 1.08}, "vibrational_entropy_at_300_k_j_per_k_and_mole_of_atoms": 14.1, "zero_point_energy_mev_per_atom": 106.0}, "vibrations": {"method": "Our sums over the same harmonic r²SCAN+rVV10 modes and Allen–Feldman diffusivities of our DFT code, with the cells pooled. A participation ratio is 1 where all atoms share a mode's energy equally.", "known_error": "They weren't checked against measurements. In four cells of various glasses, VASP's wavenumbers agreed within about 5 cm⁻¹ (root mean square). So small a cell describes the lowest band poorly, and overstates a localised mode's participation ratio.", "columns": ["per cent of the modes", "their mean diffusivity in mm²/s", "per cent of the conductivity at 300 K", "their mean participation ratio at Γ", "per cent of the infrared intensity at Γ, by the Born charges of every cell"], "by_wavenumber_per_cm": {"0 to 100": [6.3, 0.812, 19.1, 0.44, 0.1], "100 to 200": [11.7, 0.642, 27.5, 0.47, 0.5], "200 to 300": [11.4, 0.499, 19.3, 0.44, 1.4], "300 to 400": [11.9, 0.389, 14.0, 0.44, 4.4], "400 to 500": [10.3, 0.296, 8.0, 0.41, 7.2], "500 to 600": [7.1, 0.269, 4.2, 0.35, 5.1], "600 to 700": [7.8, 0.242, 3.4, 0.29, 6.0], "700 to 800": [7.3, 0.221, 2.3, 0.28, 7.3], "800 to 900": [4.5, 0.102, 0.5, 0.15, 6.2], "900 to 1000": [2.8, 0.058, 0.1, 0.09, 5.2], "1000 to 1100": [6.1, 0.145, 0.5, 0.14, 20.3], "1100 to 1200": [6.4, 0.208, 0.6, 0.17, 16.2], "1200 to 1300": [3.3, 0.215, 0.2, 0.12, 8.1], "1300 to 1400": [1.2, 0.085, 0.0, 0.05, 3.2], "1400 to 1500": [0.8, 0.084, 0.0, 0.03, 3.5], "1500 to 1600": [1.0, 0.107, 0.0, 0.04, 4.5], "1600 to 1700": [0.1, 0.052, 0.0, 0.02, 0.4], "2000 to 2100": [0.1, 0.022, 0.0, 0.02, 0.3]}}, "dielectric_response": {"method": "Perturbation theory in r²SCAN+rVV10 by our DFT code, on a shifted 2×2×2 mesh, with the ions' part from the harmonic modes at Γ. One soft mode can dominate that part in a cell, so these are medians over every cell.", "known_error": "These weren't themselves checked against measurements. In 356 oxide cells both constants were a median 2% above those of a method in VASP, whose static constant erred by about 25% against measured oxides. That one was 1.6 to 1.8 times too high for five of nine films with much La or Zr, and only 0.4 to 0.6 of the four highest measured constants, those of Nb₂O₅, SrTa₂O₆, LaLuO₃ and a bismuth borate.", "electronic_dielectric_constant": 2.26, "static_dielectric_constant": 4.39, "mean_born_charges_e": {"Al": 2.72, "B": 2.18, "O": -1.59, "P": 3.5, "Si": 3.16}}, "notes_on_the_results": {"caution": ["In these cells, as last relaxed in r²SCAN+rVV10 by our DFT code, boron has only two neighbours within 2 Å at 1 of 43 sites. The learned potential's fast quench often leaves such atoms, which a real glass needn't have. In r²SCAN+rVV10, cells with them typically have a harmonic mode at 1,800 to 2,100 cm⁻¹, which cells without them lack."]}, "run_times": ["r²SCAN+rVV10 relaxation, perturbation theory with a field and Allen–Feldman sums in our DFT code, 6 runs (96 to 104 atoms): 321 to 571 s each on 16 vCPUs (AMD EPYC)."]}